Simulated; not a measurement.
{"compound": "Cr(C17H23)2", "formula": "C34H46Cr", "g_per_mol": 506.7, "ligands_with_charges_guessed_from_their_bond_lengths": {"C17H23": "CC(C)(C)c1c[c-](C(C)(C)C)c2ccccc12, bound by 5 C"}, "crystal": "The start is a measured structure (at 173 K, Erik D. Brady et al., 2002, doi:10.1021/ja012390a; COD 4115014). As it's used here, it's in P2_1/c and is made of molecules, with 4 C34H46Cr in a primitive cell.", "method": "Plane-wave PAW DFT in VASP 6.6.1, at 520 eV, without spin–orbit coupling. rev-vdW-DF2 relaxed the crystal, with its cell and in its starting symmetry unless a mode at Γ proved clearly unstable, and the free molecule. r²SCAN-D4, r²SCAN+rVV10 and, in all but the dearest crystals, PBE0-D4 are single points on those structures. The compound is taken to stay this crystal and to evaporate whole: melting, other crystal forms, the loss of a ligand and decomposition weren't calculated, so a value doesn't show that it can be sublimed. Each molecule is in a cube that keeps it over 9 Å from its images, with a dipole correction. The crystal's k-mesh is 2×1×1 for its energies, in a primitive cell of 9.6×17.7×18.0 Å, and repeats over at least 10.5 Å for its relaxation. PBE0's exact exchange is cut off at 7 Å in both phases. No larger or smaller molecule was tried in the vapour. Its vibrations weren't calculated, so it has no vapour pressure, and the crystal's stability is untested.", "known_errors": ["In a check against measurements, rev-vdW-DF2 met our marks for enthalpies and temperatures, but missed our mark for changes between like compounds. They're mostly halides, carbonyls, cyclopentadienyls and β-diketonates, with no amide or alkoxide. Some vibrations, single points and gases' shapes were redone after its first scores.", "On 69 measured crystals the enthalpy's mean error was 13% in rev-vdW-DF2, 13% in r²SCAN-D4, 19% in r²SCAN+rVV10 and 11% in PBE0-D4, with biases of +8%, +3%, +17% and +3%. Part of that is the measurements', as two of one compound differ by 13% on average, in the 39 that have several. In rev-vdW-DF2 the change between 92 like pairs was off by 14 kJ/mol (81% of its mean size), with the right sign in 40 of the 53 changes of 10 kJ/mol or more.", "On 29, the kelvins at which a measured pressure is reached were off by 8%, 12%, 8% and 12%, in that order of methods, and the pressures by a mean 1.0, 1.6, 1.0 and 1.7 powers of ten. For the 16 metal-organics, hypothetical packings included, log10 of the calculated pressure over the measured one averaged +1.2, +1.9, +0.1 and +2.4, and 9 M(acac)3's entropies of sublimation were 12 to 20% too high, which r²SCAN+rVV10's high enthalpies offset.", "Hypothetical packings were off by 24% in 25 enthalpies and 15% in 6 temperatures, in rev-vdW-DF2. The worst temperature, ZrBr4's, was off by -44%.", "A second DFT program, our DFT code, repeated 44 early crystals' static energies on the same structures. It differed by a mean 1.5% in r²SCAN+rVV10, but was always lower in rev-vdW-DF2: by 4 to 7% for compounds with carbon, and by up to 18% for halides.", "In small crystals, 680 eV (six tested) or finer grids (five) moved the static energies by 0.6% at most. Another 3 Å on the least vacuum and the mesh's least repeat (eleven) moved them by up to 0.3%, or 2% in SbI3. A larger cell for the vibrations moved six crystals' entropies by up to 1.6%, and their lowest optical modes by up to 7%, but in 39 whose first cell had forces of over 0.04 eV/Å it moved the entropy by up to 6%, and in 17 of those a low mode by 10 to 58%. ", "For a random 30 early molecules of over 35 atoms, a longer search of the gas's shapes, from another seed, gained at most 0.6 kJ/mol (0.3% of the static energy). "], "spin": {"net_unpaired_electrons": "2", "about": "The lowest that was found in r²SCAN, for the molecule in its starting shape. It's held in both phases, with the crystal's molecules parallel.", "others_in_kJ_per_mol_above_it": {"4": 47, "0": 105}}, "sublimation": [{"change": "Cr(C17H23)2, crystal → Cr(C17H23)2, gas", "static_energy_kJ_per_mol": {"rev-vdW-DF2": 155.6, "r²SCAN-D4": 139.7, "r²SCAN+rVV10": 163.3, "PBE0-D4": 136.5, "range": "26.8 kJ/mol, 18% of their mean size"}, "enthalpy_at_298_K_kJ_per_mol_guessed_as_2RT_less": {"rev-vdW-DF2": 150.6, "r²SCAN-D4": 134.7, "r²SCAN+rVV10": 158.4, "PBE0-D4": 131.6, "range": "26.8 kJ/mol, 19% of their mean size"}}], "parts_of_the_first_static_energy_kJ_per_mol": {"parting_the_rigid_molecules_in_rev-vdW-DF2": 160.8, "their_relaxing_in_the_gas_in_rev-vdW-DF2": -5.2, "the_D4_term_of_r²SCAN-D4": 104.7, "the_D4_term_of_PBE0-D4": 164.5}, "in_rev-vdW-DF2": {"mean_bonds_Å": {"measured": {"Cr–C": 2.223}, "relaxed_crystal": {"Cr–C": 2.205}, "gas": {"Cr–C": 2.196}}, "crystal": {"density_g_per_cm3": 1.224, "short_contacts_between_molecules_Å": {"C···H": 2.59, "H···H": 2.13, "C···C": 3.56}, "space_group": "P2_1/c", "hall_symbol": "-P 2ybc", "cell_Å_and_degrees": [17.998, 9.594, 17.694, 90.0, 115.846, 90.0], "fractional_sites": "Cr 0.7644 0.1622 0.9758; C 0.8645 0.3946 0.8391; C 0.8334 0.5038 0.8710; C 0.8873 0.7817 0.0410; C 0.9549 0.8712 0.0560; C 0.8339 0.2608 0.8317; C 0.7705 0.4801 0.8940; C 0.8162 0.8317 0.0429; C 0.9519 0.0108 0.0732; C 0.8088 0.9158 0.8289; C 0.6697 0.8603 0.8183; C 0.6825 0.0050 0.7059; C 0.6284 0.4728 0.9802; C 0.5244 0.2957 0.8950; C 0.5640 0.4841 0.8224; C 0.7102 0.8802 0.1564; C 0.6109 0.9224 0.0067; C 0.6343 0.1037 0.1172; C 0.8740 0.4557 0.1379; C 0.9593 0.3589 0.0704; C 0.9901 0.2920 0.2185; C 0.7208 0.9733 0.8009; C 0.5968 0.3854 0.8993; C 0.6760 0.9915 0.0866; C 0.9206 0.3261 0.1308; C 0.6530 0.1504 0.8656; C 0.7828 0.1908 0.1013; C 0.7676 0.2325 0.8525; C 0.7345 0.3453 0.8834; C 0.8114 0.9741 0.0629; C 0.8810 0.0655 0.0787; C 0.7190 0.1083 0.8451; C 0.6637 0.2939 0.8937; C 0.7485 0.0532 0.0748; C 0.8620 0.2024 0.1000; H 0.9128 0.4165 0.8190; H 0.8594 0.6084 0.8771; H 0.8917 0.6717 0.0275; H 0.0105 0.8286 0.0544; H 0.8585 0.1794 0.8060; H 0.7465 0.5667 0.9169; H 0.7652 0.7605 0.0323; H 0.0053 0.0767 0.0857; H 0.8403 0.9039 0.8976; H 0.8470 0.9828 0.8096; H 0.8057 0.8129 0.7999; H 0.6952 0.8388 0.8861; H 0.6716 0.7629 0.7862; H 0.6045 0.8906 0.7957; H 0.6191 0.0455 0.6838; H 0.7191 0.0847 0.6924; H 0.6807 0.9108 0.6695; H 0.5790 0.5429 0.9788; H 0.6818 0.5379 0.9886; H 0.6473 0.4053 0.0358; H 0.5451 0.2179 0.9458; H 0.4941 0.2403 0.8345; H 0.4776 0.3621 0.9016; H 0.5421 0.4234 0.7636; H 0.6121 0.5562 0.8235; H 0.5121 0.5471 0.8210; H 0.7581 0.9252 0.2144; H 0.7372 0.7907 0.1382; H 0.6598 0.8412 0.1702; H 0.5641 0.8695 0.0210; H 0.5791 0.9998 0.9572; H 0.6383 0.8439 0.9810; H 0.6119 0.1923 0.0733; H 0.6772 0.1442 0.1793; H 0.5808 0.0582 0.1231; H 0.8473 0.4394 0.1826; H 0.8234 0.4832 0.0765; H 0.9163 0.5453 0.1603; H 0.9123 0.3593 0.0048; H 0.0072 0.2829 0.0761; H 0.9887 0.4625 0.0844; H 0.9648 0.2712 0.2640; H 0.0334 0.3805 0.2429; H 0.0256 0.1998 0.2163; H 0.6012 0.0847 0.8585; H 0.7536 0.2726 0.1212"}, "gas": {"Cr(C17H23)2": {"search": "The learned potential OrbMol-v2 relaxed 32 shaken starts, with any groups turned, and no other isomer tried. DFT relaxed the shape that it has in the crystal's start, and the potential's lowest. They ended within 0.3 kJ/mol.", "ligand_atoms_at_bonding_distance": "Cr has 10 C", "dipole_D_in_r²SCAN": 0.16, "structure_Å": "Cr -0.045 0.002 -0.023; C 1.974 2.460 2.615; C 0.649 2.671 3.071; C 2.725 -2.786 -1.341; C 3.138 -2.633 0.006; C 2.226 2.051 1.321; C -0.428 2.461 2.236; C 1.432 -2.495 -1.721; C 2.257 -2.204 0.978; C 3.485 0.782 -1.470; C 1.808 0.849 -3.312; C 2.627 2.992 -2.307; C -3.474 1.560 0.732; C -3.163 2.107 -1.684; C -2.634 3.825 0.029; C -1.716 -3.677 -2.259; C -1.512 -1.391 -3.289; C -3.321 -1.887 -1.641; C -1.680 -0.854 3.378; C 0.794 -0.928 3.664; C -0.503 -3.064 3.396; C 2.246 1.526 -2.002; C -2.585 2.310 -0.275; C -1.852 -2.159 -2.000; C -0.399 -1.589 2.950; C -0.295 1.603 -1.376; C -1.375 -1.547 0.520; C 1.149 1.887 0.406; C -0.211 2.081 0.882; C 0.481 -2.090 -0.743; C 0.897 -1.956 0.643; C 1.095 1.550 -1.005; C -1.124 1.868 -0.223; C -0.936 -1.797 -0.834; C -0.261 -1.579 1.432; H 2.808 2.618 3.302; H 0.480 2.994 4.101; H 3.446 -3.127 -2.088; H 4.173 -2.855 0.278; H 3.255 1.898 0.998; H -1.440 2.633 2.605; H 1.133 -2.623 -2.762; H 2.602 -2.097 2.005; H 3.212 -0.188 -1.032; H 4.023 1.368 -0.712; H 4.192 0.601 -2.295; H 1.509 -0.194 -3.132; H 2.646 0.850 -4.027; H 0.967 1.377 -3.787; H 1.773 3.536 -2.742; H 2.934 3.517 -1.389; H 3.464 3.031 -3.024; H -4.498 1.968 0.708; H -3.102 1.649 1.763; H -3.524 0.489 0.489; H -3.091 1.059 -2.009; H -2.641 2.733 -2.425; H -4.227 2.392 -1.694; H -3.665 4.201 -0.078; H -1.990 4.379 -0.673; H -2.293 4.053 1.049; H -1.940 -4.246 -1.342; H -0.702 -3.951 -2.584; H -2.423 -3.994 -3.044; H -2.150 -1.742 -4.117; H -1.681 -0.312 -3.159; H -0.464 -1.528 -3.592; H -3.486 -0.836 -1.363; H -3.652 -2.519 -0.802; H -3.964 -2.113 -2.506; H -1.652 0.199 3.059; H -1.773 -0.879 4.475; H -2.584 -1.322 2.958; H 1.043 0.043 3.214; H 1.691 -1.562 3.642; H 0.546 -0.762 4.725; H -0.600 -3.128 4.493; H 0.392 -3.631 3.095; H -1.382 -3.549 2.942; H -0.666 1.497 -2.391; H -2.408 -1.392 0.814"}}}, "run_times": ["r²SCAN single point on a molecule, to choose its spin, in VASP, 3 runs (81 atoms): 107 to 208 s each on 32 vCPUs (AMD EPYC).", "rev-vdW-DF2 relaxation of a crystal and its cell in VASP, 2 runs (324 atoms): 4,884 to 10,978 s each on 32 vCPUs (Intel Xeon).", "single points on a crystal, up to r²SCAN+rVV10, in VASP (324 atoms): 4,916 s on 32 vCPUs (AMD EPYC).", "single points on a crystal, up to PBE0, in VASP (324 atoms): 20,873 s on 32 vCPUs (Intel Xeon).", "rev-vdW-DF2 single point on a molecule in its crystal's shape, in VASP (81 atoms): 1,097 s on 32 vCPUs (AMD EPYC).", "a search of a molecule's shapes, with the learned potential OrbMol-v2 (81 atoms): 433 s on 8 vCPUs (AMD EPYC).", "rev-vdW-DF2 relaxation of a molecule in VASP, 2 runs (81 atoms): 1,195 to 5,152 s each on 32 vCPUs (Intel Xeon).", "single points on a molecule, up to r²SCAN+rVV10, in VASP (81 atoms): 3,137 s on 32 vCPUs (AMD EPYC).", "single points on a molecule, up to PBE0, in VASP (81 atoms): 3,327 s on 32 vCPUs (Intel Xeon)."]}